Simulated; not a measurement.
{"defect": "interstitial H", "place": "0.1 Å into the amorphous HfO₂ from interface 2, the lower cation-terminated (001) face of GaAs under HfO₂", "stack": "HfO₂ on Ga-terminated GaAs(001)", "series": ["interstitial H in a stack of HfO₂ on Ga-terminated GaAs(001), by its depth at interface 2, the lower cation-terminated (001) face of GaAs under HfO₂"], "model": "The clean cell has 215 atoms and is 11.3 × 11.3 Å in the plane. It repeats 15 Å of GaAs and 13 Å of amorphous HfO₂, with no vacuum. The cell is a periodic stack of 15 Å of GaAs(001), at its own r²SCAN lattice in the plane, and 13 Å of amorphous HfO₂, of about 9.5 g/cm³. The channel's two faces have 30 Ga–O and 2 Ga–H bonds. The film has just enough oxygen to close every shell. The learned potentials NEP89 and PET-MAD melted the film and cooled it over about 160 ps, with restraints that kept the faces' chosen bonds, the layers and a small dipole, and kept it from crystallising. It was chosen from several such quenches for a clean gap and a weak field in the channel, in r²SCAN. r²SCAN made and undid 12 defects in it, to let it settle, and relaxed its atoms and its period. A real interface has many local structures, and this is only one model.", "method": "Plane-wave PAW DFT in our DFT code, with waves that fade out about a cutoff of 510 eV and end at 561, the one k-point (¼, ¼, ¼) and 0.01 eV of Gaussian smearing. The meta-GGA r²SCAN and the screened hybrid HSE06 each relaxed all the atoms, at a fixed lattice. The learned potential PET-MAD, which knows no charge, relaxed 70 starts near this site and proposed 30 forms. Rough neutral single points, and then the relaxed states' orbitals, suggested which charges could be stable with the Fermi level between about -1.6 and 2.8 eV on HSE06's scale below. No charge past ±4 was tried, nor past ±2 in a cell that differs from the clean one only by an O atom or an added H. r²SCAN relaxed the likeliest forms, and some that were built by rule, with the charge +1, 0 or −1. In each charge that it held, it also relaxed any new form among the lowest two that another learned potential found from those forms and 32 or more distortions. That search had two rounds, whose starts and forms are counted together, repeats included. The second had more and other distortions, and handed up to twice as many forms to r²SCAN. HSE06 relaxed the lowest of them and further starts, with the charge +1, 0 or −1. Each charge's lowest state was then solved again, in every functional, with a free spin and a search for lower electronic states. A charge counts only if it stays at the defect. Its periodic images are removed by this study's own solution of Komsa and Pasquarello's model, with a Gaussian charge and a fitted dipole between layers of calculated permittivity, lined up at the far atoms. As a check, HSE06 relaxed each state again in a cell of twice the area, without that search. A layer's band edges are calculated apart, in the same functional on a k-mesh, and lined up by the potential at its inner atoms. They are the bulk material's, and lack a thin layer's confinement, though a monolayer's are those of the lone sheet. A crystal's have r²SCAN's shift from spin–orbit coupling, which nothing else has, and a glass's lie in the tails of its bands. No energy has vibrations or temperature.", "known_errors": "Against 10 measured levels of dangling bonds at Si and SiC under SiO₂, HSE06 was 0.58 eV off on average (28% of the gap). That failed our check, as it did no better between like cases than predicting no change. On Si its +1/0 levels were on average 0.31 eV too low (28%), and its 0/−1 levels 0.13 eV too high (12%). On SiC those of a C adatom over a second-layer C, which may not be the measured centre, were 2.01 eV too high (62%). Against 46 measured levels of main-group defects in bulk crystals, placed in the middle of such stacks' channels, HSE06 gave a value for 43, and was 0.13 eV off on average (7% of the gap). That missed our marks, but beat predicting no change between like cases. Against 24 measured levels of transition metals placed likewise, HSE06 was 0.18 eV off on average (13% of the gap). That passed our check. Against 9 measured levels in insulators, which are less surely assigned, HSE06 gave a value for 7, and was 0.54 eV off on average (8% of the insulator's calculated gap), mostly too low. That missed our marks, but beat predicting no change between like cases. Against 36 measured valence offsets at insulators, HSE06 was 0.73 eV off on average (36% of their size), mostly too low. That missed our marks, but beat predicting no change between like cases. HSE06's isotropic hyperfine couplings were a median of 22% from 9 measured ones. That missed our marks, but beat predicting no change between like cases. This stack's HSE06 barrier for holes from GaAs into amorphous HfO₂, as a mean over its interfaces, is 0.19 eV (8%) under the median of 3 laboratories' measurements, which span 0.8 eV. This stack's HSE06 barrier for electrons from the valence edge of GaAs into amorphous HfO₂, as a mean over its interfaces, is 0.06 eV (2%) over one laboratory's measurement. A 4×4 k-mesh moved r²SCAN's formation energies of seven defects by up to 0.03 eV (about 1%) in a stack on Si that is 12 Å wide, and a Si vacancy's by 0.18 eV (about 5%) in one of 11 Å. The search for forms had one round unless the method says two, and it can miss a lower one, above all in a glass. After one round, a harder search put some charge over 0.1 eV lower in r²SCAN in 18 of 70 random defects, by 0.55 eV on average (19% of those formation energies) and up to 1.3. After two, a third round did so in 8 of 50 others, by 0.47 eV on average (23% of those formation energies) and up to 1.0. A state with fewer than two unpaired electrons had our DFT code's light search for lower electronic states, and its standard one lowered none of 180 such states. In 139 defects, VASP's r²SCAN levels on the same structures differed by 0.02 eV on average (0.8% of the first layer's HSE06 gap).", "notes": ["In HSE06's charge 0 the H is no atom or hydride, but still a proton on an anion, and each electron beyond charge +1 lies on the stack's own atoms beside it.", "The defect may have further levels in its own layer's wider gap, since a charge whose orbital lies in the bands of GaAs can't be kept on it here.", "At a level outside the gap of GaAs, one of the two charges would in time give its carrier to those bands. It stays at the defect here, since this thin cell's gap is wider or its own atoms hold it."], "conventions": "Edges, levels and orbitals count from each functional's own valence edge of GaAs, where that layer comes nearest to the defect. A formation energy has the Fermi level there, and exchanges atoms with H₂ molecules. Atoms keep their numbers in the clean stack. The near atoms' places count from the defect's centre, with z across the layers. Each is at its periodic image nearest that, so a bond may cross the cell's edge. An IAO charge is an atom's charge in our DFT code's intrinsic atomic orbitals. A distortion includes any shift of whole layers against each other, which so small a cell can exaggerate.", "band_edges_eV": {"HSE06": {"GaAs": {"valence": 0.0}, "amorphous HfO₂": {"valence": -2.2, "conduction": 3.36}}, "HISS": {"GaAs": {"valence": 0.0, "conduction": 1.62}, "amorphous HfO₂": {"valence": -2.58, "conduction": 3.78}}, "TASK": {"GaAs": {"valence": 0.0, "conduction": 1.56}, "amorphous HfO₂": {"valence": -1.79, "conduction": 3.52}}, "r²SCAN": {"GaAs": {"valence": 0.0, "conduction": 0.85}, "amorphous HfO₂": {"valence": -1.66, "conduction": 2.79}}, "G₀W₀ from HSE06, in the bulk crystal, on HSE06's scale, with no like correction to the defect's levels": {"known_error": "G₀W₀'s edges aren't shown to be better than the hybrids'. It has no vertex terms or vibrations, its gap of Si is 1.41 eV, or 26% over the 1.12 measured at room temperature, and a start from r²SCAN made seven crystals' gaps 6 to 15% narrower.", "GaAs": {"conduction": 0.91}}}, "lowest held charges as the Fermi level rises through the gap of GaAs": {"HSE06": ["+1", "−1"], "HISS": ["+1", "−1"], "TASK": ["+1", "−1"], "r²SCAN": ["+1", "−1"]}, "charge_transition_levels": [{"charges": "+1/0", "against GaAs": {"over the conduction edge": ["HSE06", "HISS", "r²SCAN"], "in the gap": ["TASK"]}, "in_HSE06": {"both_charges_can_be_the_lowest": false, "mass_weighted_distortion_angstrom_root_u": 11.4, "note": "The two charges differ in their bonds, so the distortion and any relaxation energy include that rebonding, which may have a barrier.", "from the edges of GaAs, eV": {"under_conduction": -0.26}, "from the edges of amorphous HfO₂, eV": {"over_valence": 3.71, "under_conduction": 1.85}, "at the fixed atoms of charge 0": {"vertical_level_eV": 0.18, "relaxation_energy_eV": 1.33}, "eV in a cell of twice the area": 1.5}}, {"charges": "+1/−1", "eV": {"HSE06": 1.04, "HISS": 1.24, "TASK": 0.89, "r²SCAN": 0.72}, "against GaAs": {"in the gap": ["HSE06", "HISS", "TASK", "r²SCAN"]}, "in_HSE06": {"both_charges_can_be_the_lowest": true, "mass_weighted_distortion_angstrom_root_u": 13.9, "that without the shift of the whole GaAs against the rest": 12.5, "note": "The two charges differ in their bonds, so the distortion and any relaxation energy include that rebonding, which may have a barrier.", "from the edges of GaAs, eV": {"over_valence": 1.04, "under_conduction": 0.2}, "from the edges of amorphous HfO₂, eV": {"over_valence": 3.24, "under_conduction": 2.31}, "eV in a cell of twice the area": 1.03}}, {"charges": "0/−1", "against GaAs": {"in the gap": ["HSE06", "HISS", "TASK", "r²SCAN"]}, "in_HSE06": {"both_charges_can_be_the_lowest": false, "mass_weighted_distortion_angstrom_root_u": 14.1, "note": "The two charges differ in their bonds, so the distortion and any relaxation energy include that rebonding, which may have a barrier.", "from the edges of GaAs, eV": {"under_conduction": 0.67}, "from the edges of amorphous HfO₂, eV": {"over_valence": 2.78, "under_conduction": 2.78}, "at the fixed atoms of charge 0": {"vertical_level_eV": 1.56, "relaxation_energy_eV": 0.98}, "eV in a cell of twice the area": 0.55}}], "charge_states": [{"charge": "+1", "in_HSE06": {"net_spin_moment_mu_B": 0, "atoms": [{"atom": "H216", "bonds_angstrom": {"O103": 0.977}, "iao_charge": 0.37}, {"atom": "O103", "bonds_angstrom": {"H216": 0.977, "Ga5": 1.983, "Ga6": 1.994}, "bond_angles_degrees": [95.7, 110.1, 137.6], "iao_charge": -0.73, "iao_charge_in_the_clean_stack": -0.81}, {"atom": "Hf212", "bonds_angstrom": {"O214": 1.961, "O171": 2.024, "O109": 2.041, "O175": 2.077, "O210": 2.081}, "iao_charge": 1.5, "iao_charge_in_the_clean_stack": 1.56}, {"atom": "O161", "bonds_angstrom": {"Hf116": 2.03, "Hf137": 2.153, "Hf160": 2.235}, "bond_angles_degrees": [93.6, 111.7, 146.5], "iao_charge": -0.78, "iao_charge_in_the_clean_stack": -0.8}, {"atom": "Hf189", "bonds_angstrom": {"O150": 1.987, "O152": 2.0, "O162": 2.066, "O122": 2.1, "O114": 2.108, "H96": 2.241}, "iao_charge": 1.53, "iao_charge_in_the_clean_stack": 1.54}, {"atom": "O204", "bonds_angstrom": {"Hf156": 1.958, "Hf160": 1.965}, "bond_angles_degrees": [161.1], "iao_charge_in_the_clean_stack": -0.78}], "new_bonds_angstrom": {"O103–H216": 0.98}, "broken_bonds_angstrom": {"O103–Hf212": 2.94, "O161–Hf189": 2.83, "Hf189–O204": 3.26}, "largest_move_of_a_host_atom_angstrom": {"within 5 Å": 0.35, "beyond": 0.55}, "included_correction_for_periodic_images_eV": 0.05, "near_atoms_angstrom": {"H216": [0.05, 0.36, -0.45], "O103": [-0.66, -0.14, 0.0], "Ga6": [0.52, -1.58, 0.71], "O110": [1.4, -1.73, -0.94], "Ga5": [-2.03, 0.71], "O171": [0.85, 1.08, -2.04], "As14": [2.07, 2.08], "Hf212": [-1.09, 1.5, -2.4], "O109": [-2.36, 2.04, -0.89], "O101": [1.87, 2.66, 0.11], "Hf191": [2.35, -0.33, -2.33], "As13": [-0.76, 2.48, 2.24], "O175": [-2.24, -0.22, -2.62], "Ga1": [3.14, 1.35, 0.65], "Ga22": [0.67, 1.01, 3.58], "O105": [3.68, 0.74, -1.01], "Hf185": [-2.01, -2.51, -2.19], "O210": [-0.42, 3.44, -2.06], "O214": [-1.86, 2.14, -4.08], "Hf160": [-3.34, -2.33, -6.71], "Hf116": [5.45, -6.32], "O204": [-3.2, -0.8, -7.95], "Hf137": [4.08, -3.39, -7.81], "O161": [-5.47, -2.26, -7.38], "O162": [-3.25, -3.8, -8.2], "Hf156": [-3.55, 0.39, -9.46], "Hf189": [-4.38, -3.2, -9.82], "O150": [-4.76, -10.14], "O114": [4.87, -3.43, -9.71], "O152": [-2.63, -3.36, -10.78], "O122": [-4.71, -5.18, -10.44], "H96": [-4.86, -3.08, -12.01]}}, "change of HSE06's formation energy in a cell of twice the area, eV": 0.0, "higher_forms_without_the_electronic_search": {"r²SCAN": [{"eV_higher": 0.12, "net_spin_moment_mu_B": 0}, {"eV_higher": 0.36, "net_spin_moment_mu_B": 0, "new_bonds_angstrom": {"O171–H216": 0.99}}, {"eV_higher": 0.74, "net_spin_moment_mu_B": 0, "new_bonds_angstrom": {"As13–H216": 1.52, "O103–Hf185": 2.33}, "broken_bonds_angstrom": {"Ga5–As13": 3.57, "O103–Hf212": 3.15}}]}}, {"charge": "0", "in_HSE06": {"net_spin_moment_mu_B": 1, "atoms": [{"atom": "H216", "iao_charge": 0.38}, {"atom": "Ga6", "bonds_angstrom": {"O110": 1.93, "As14": 2.438, "As15": 2.501}, "bond_angles_degrees": [101.8, 114.7, 128.8], "iao_charge": 0.22, "iao_charge_in_the_clean_stack": 0.6}, {"atom": "O103", "bonds_angstrom": {"Ga5": 1.907, "Hf212": 2.261}, "bond_angles_degrees": [95.7, 115.7, 116.1], "iao_charge": -0.77, "iao_charge_in_the_clean_stack": -0.81}], "broken_bonds_angstrom": {"Ga6–O103": 3.37}, "largest_move_of_a_host_atom_angstrom": {"within 5 Å": 1.3, "beyond": 0.13}, "hirshfeld_spins": {"Ga6": 0.37, "As15": 0.1, "O110": 0.06}, "hyperfine_couplings_MHz": [{"atom": "Ga6", "isotope": "Ga-69", "isotropic": 1755.9, "principal_values": [1669.4, 1675.1, 1923.3]}, {"atom": "As15", "isotope": "As-75", "isotropic": 206.2, "principal_values": [173.7, 180.5, 264.4]}, {"atom": "As14", "isotope": "As-75", "isotropic": 77.4, "principal_values": [61.7, 65.4, 105.1]}, {"atom": "O110", "isotope": "O-17", "isotropic": -33.4, "principal_values": [-53.8, -23.6, -22.9]}], "localised_orbitals": [{"eV": 0.27, "spin": "up", "filling": 1.0, "share_on_the_near_atoms": 0.51, "largest_shares": {"As15": 0.11, "O110": 0.06, "As14": 0.05}}, {"eV": 1.57, "spin": "down", "filling": 0.0, "share_on_the_near_atoms": 0.45, "largest_shares": {"Ga6": 0.28, "As15": 0.08, "As14": 0.05, "Ga21": 0.05}}], "included_correction_for_periodic_images_eV": 0.0, "near_atoms_angstrom": {"H216": [0.0, 0.0, 0.0], "O103": [-0.89, 0.11, -0.35], "O110": [1.42, -1.7, -0.99], "Ga5": [-2.09, 1.14, 0.71], "O171": [1.15, -2.18], "Ga6": [1.19, -2.26, 0.85], "Hf212": [-1.05, 1.41, -2.2], "As14": [2.06, -0.33, 2.07], "O101": [1.87, 2.67, 0.1], "Hf191": [2.37, -0.32, -2.33], "O109": [-2.47, 2.1, -0.86], "As13": [-0.77, 2.49, 2.24], "Ga1": [3.13, 1.35, 0.64], "O175": [-2.26, -0.28, -2.64], "Ga22": [0.63, 1.0, 3.57], "Hf185": [-1.97, -2.5, -2.18], "O105": [3.69, -1.02], "As15": [-0.77, -3.37, 1.91]}}, "change of HSE06's formation energy in a cell of twice the area, eV": -0.01, "higher_forms_without_the_electronic_search": {"HSE06": [{"eV_higher": 0.05, "net_spin_moment_mu_B": 1, "new_bonds_angstrom": {"Ga6–Hf185": 3.38}, "broken_bonds_angstrom": {"Hf189–O204": 3.13}}], "r²SCAN": [{"eV_higher": 0.06, "net_spin_moment_mu_B": 1, "new_bonds_angstrom": {"O103–Hf185": 2.13, "O103–H216": 0.99}, "broken_bonds_angstrom": {"Ga5–O103": 3.06, "O103–Hf212": 3.48}}, {"eV_higher": 0.52, "net_spin_moment_mu_B": 1, "new_bonds_angstrom": {"Ga5–H216": 1.62, "O103–Hf185": 2.18}, "broken_bonds_angstrom": {"Ga5–As13": 3.19, "O103–Hf212": 3.25}}]}}, {"charge": "−1", "formation_energy_eV": {"HSE06": 1.82, "HISS": 2.03, "r²SCAN": 1.5}, "in_HSE06": {"net_spin_moment_mu_B": 0, "atoms": [{"atom": "H216", "bonds_angstrom": {"Ga5": 1.618, "Hf212": 2.226}, "bond_angles_degrees": [101.2], "iao_charge": -0.17}, {"atom": "Ga5", "bonds_angstrom": {"H216": 1.618, "O109": 1.895, "As13": 2.438, "As10": 2.502}, "bond_angles_degrees": [88.8, 95.0, 107.3, 111.8, 121.9, 128.8], "iao_charge": 0.43, "iao_charge_in_the_clean_stack": 0.62}, {"atom": "O103", "bonds_angstrom": {"Ga6": 1.799, "Hf185": 1.978}, "bond_angles_degrees": [127.5], "iao_charge": -0.81, "iao_charge_in_the_clean_stack": -0.81}, {"atom": "Hf212", "bonds_angstrom": {"O171": 2.019, "O214": 2.019, "O109": 2.057, "O210": 2.068, "O175": 2.088, "H216": 2.226}, "iao_charge": 1.5, "iao_charge_in_the_clean_stack": 1.56}], "new_bonds_angstrom": {"Ga5–H216": 1.62, "O103–Hf185": 1.98, "Hf212–H216": 2.23}, "broken_bonds_angstrom": {"Ga5–O103": 2.85, "O103–Hf212": 3.5}, "largest_move_of_a_host_atom_angstrom": {"within 5 Å": 1.48, "beyond": 0.44}, "included_correction_for_periodic_images_eV": 0.06, "near_atoms_angstrom": {"H216": [-0.56, -0.2], "Ga6": [0.26, -1.78, 0.44], "O103": [-1.29, -1.47, -0.43], "Ga5": [-1.92, 1.12, 0.59], "O110": [1.53, -0.98], "O171": [1.15, -2.19], "As14": [1.82, -0.42, 1.93], "Hf212": [-1.01, -2.24], "O101": [1.87, 2.7, 0.12], "Hf191": [2.39, -0.3, -2.31], "Ga1": [3.04, 1.3, 0.65], "O109": [-2.47, 2.12], "O175": [-2.18, -0.16, -2.7], "As13": [-0.83, 2.53, 2.25], "Hf185": [-1.93, -2.32, -2.09], "Ga22": [0.59, 0.99, 3.52], "O105": [3.67, 0.79, -1.02], "As10": [-3.49, -0.4, 1.81], "O210": [3.45, -1.98], "O214": [-1.77, 2.17, -4.0]}}, "change of HSE06's formation energy in a cell of twice the area, eV": -0.03, "higher_forms_without_the_electronic_search": {"r²SCAN": [{"eV_higher": 0.29, "net_spin_moment_mu_B": 0, "new_bonds_angstrom": {"Ga7–H112": 1.62, "Ga8–H216": 1.56, "Hf113–H216": 2.21, "Hf189–O204": 2.57}, "broken_bonds_angstrom": {"Ga8–H112": 2.32, "H112–Hf195": 3.32}}, {"eV_higher": 0.38, "net_spin_moment_mu_B": 0, "broken_bonds_angstrom": {"Ga6–O103": 3.76}}, {"eV_higher": 0.52, "net_spin_moment_mu_B": 0, "new_bonds_angstrom": {"Ga6–Hf185": 2.84, "O103–H216": 0.98}, "broken_bonds_angstrom": {"Ga6–As14": 3.0}}, {"net_spin_moment_mu_B": 0, "new_bonds_angstrom": {"Ga1–H216": 1.7, "Hf189–O204": 2.5, "Hf191–H216": 1.95}}, {"eV_higher": 0.63, "net_spin_moment_mu_B": 0, "new_bonds_angstrom": {"H112–Hf113": 2.23, "Hf113–H216": 2.04, "Hf128–O210": 2.67, "O136–Hf209": 2.49, "Hf212–H216": 1.99}}]}}], "agreement_of_the_functionals": {"formation_energies_of_one_sign": "2 of 3"}, "run_times": ["r²SCAN relaxation in our DFT code (215 atoms): 188 s on 16 vCPUs (AMD EPYC).", "search of the defect's forms with the learned potential PET-MAD, 2 runs (216 atoms): 275 to 324 s each on 16 vCPUs (Intel Xeon).", "r²SCAN single point with a search for lower states in our DFT code (215 atoms): 187 s on 32 vCPUs (AMD EPYC).", "r²SCAN rough single points on the proposed forms in our DFT code, 4 runs (216 atoms): 216 to 284 s each on 16 vCPUs (AMD EPYC 9755, Intel Xeon 6975P-C).", "r²SCAN relaxation in our DFT code, 34 runs (215 to 216 atoms): 15 to 37 s each on one H100.", "relaxations with a learned potential, and not DFT, 6 runs (216 atoms): 9 to 20 s each on one shared H100.", "r²SCAN single point with a search for lower states in our DFT code, 3 runs (216 atoms): 19 to 26 s each on one H100.", "HSE06 relaxation in our DFT code (215 atoms): 30 s on one H200.", "HSE06 single point with a search for lower states in our DFT code (215 atoms): 75 s on one H200.", "HSE06 relaxation in our DFT code, 9 runs (216 to 431 atoms): 23 to 146 s each on one H100.", "HSE06 single point with a search for lower states in our DFT code, 5 runs (216 atoms): 66 to 123 s each on one H100.", "HISS single point with a search for lower states in our DFT code, 3 runs (216 atoms): 84 to 135 s each on one H100.", "HISS single point with a search for lower states in our DFT code (215 atoms): 84 s on one H200.", "TASK single point with a search for lower states in our DFT code, 3 runs (216 atoms): 19 s each on one H100.", "TASK single point with a search for lower states in our DFT code (215 atoms): 180 s on 32 vCPUs (AMD EPYC)."]}